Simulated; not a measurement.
{"formula": "HfNiCuAl", "space_group": "P-6m2", "property": "Bader charges", "method": {"name": "r²SCAN, with Bader's analysis of the density", "program": "our DFT code", "known_error": "In our tests on over 100 crystals, our DFT code's and VASP's mean charges of an element differed by 0.01 e in the median, and by about 0.3 e at most, in perchlorates, where our DFT code's match a calculation with all the electrons."}, "notes": ["A Bader charge is not an oxidation state: in a salt it's usually smaller, and in an alloy it also counts how the atoms share the space.", "Our own script averages the atoms' charges, and gives any maximum of the density on a bond between two like atoms of a non-metal or metalloid to those atoms.", "Electrons between the atoms, as in an electride, count as an atom's unless the density has a maximum there.", "The values leave out spin–orbit coupling."], "caution": "The crystal's structure or ground state is in some doubt; see the notes after the results.", "values": {"mean_charges_e": {"Hf": 1.64, "Ni": -1.77, "Cu": -1.38, "Al": 1.52}, "mean_basin_volumes_Å3": {"Hf": 13.8, "Ni": 18.6, "Cu": 17.4, "Al": 8.4}}, "structure": {"cell": {"a": 4.118, "c": 7.943}, "sites": [["Hf", "1a", 0, 0, 0], ["Hf", "1d", "1/3", "2/3", 0.5], ["Ni", "2g", 0, 0, 0.3315], ["Cu", "2h", "1/3", "2/3", 0.1628], ["Al", "2i", "2/3", "1/3", 0.2574]], "relaxed_in": "r²SCAN", "starting_structure": "a calculated one from the Open Quantum Materials Database"}, "ground_state": {"method": "r²SCAN", "program": "our DFT code", "energy_above_hull_meV_per_atom": 18, "magnetic_order": "none"}, "notes_on_the_results": {"notes": ["The remaining notes are on the crystal's structure and ground state.", "Another structure of this formula, one from Alexandria in space group F-43m, lies 6 meV per atom below the crystal."]}, "run_times": {"this_property": ["Our DFT code, r²SCAN single point with Bader charges (8 atoms, 1,008 k-points): 69 s on 4 vCPUs (Intel Xeon)."]}}